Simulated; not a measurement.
{"formula": "MoRh2", "space_group": "Pnma", "property": "orbital make-up of the electronic states", "method": {"name": "r²SCAN, with Löwdin's projections of the states", "program": "our DFT code", "known_error": "In our tests on 61 crystals, our DFT code and VASP agreed within 0.05 eV on a centre and 1 point on a share nine times in ten, but another choice of orbitals often changes a share by 10 to 60% of itself, and typically moves a centre by 0.1 eV, or by 0.3 for an early metal's d and 0.7 for a metal's p."}, "notes": ["Our DFT code projects the states on free atoms' orbitals, made orthogonal by Löwdin's method, and our own script averages over energy, so counts and shares are approximate.", "A shell's centre is the mean energy of the middle 80% of its filled states, over all its element's atoms, and its marks are the means around their 10% and 90% points. Its count includes its share of the bonds, so a formally empty shell has one too.", "Energies are from the Fermi level, and states are counted down to −12 eV, or −17 for Mo 4d. A shell may have gaps between its marks, so its centre is a mean and needn't be a level. Weight in a distant band can pull a mark far out, and the centre too.", "Densities of states are of both spins, and are converged to about 5%, except beside narrow peaks and in dips. Those at the Fermi level are averaged over about 0.1 eV, so beside a steep edge they take in its tail.", "The rest of the states lies in shells that aren't named, such as most elements' outer s, or in no orbital, as between the atoms. Most metals' empty p shells aren't projected on, so their neighbours' counts and shares take in part of that weight."], "structure": {"cell": {"a": 4.754, "b": 4.339, "c": 8.261}, "sites": [["Mo", "4c", 0.1698, 0.25, 0.1557], ["Rh", "4c", 0.1589, 0.25, 0.8293], ["Rh", "4c", 0.1661, 0.25, 0.4929]], "relaxed_in": "r²SCAN", "starting_structure": "a calculated one from the Alexandria database"}, "values": {"filled_shells": {"Mo 4d": {"electrons_per_atom": 5.1, "centre_eV": -3.03, "lower_mark_eV": -5.6, "upper_mark_eV": -0.8}, "Rh 4d": {"electrons_per_atom": 8.2, "centre_eV": -3.29, "lower_mark_eV": -5.5, "upper_mark_eV": -1.1}}, "states_at_the_fermi_level_per_eV_per_atom": 0.62, "mean_states_per_eV_per_atom_in_ranges_from_the_fermi_level": {"−1.5 to 0 eV": 0.94, "−0.3 to 0 eV": 0.42, "0 to 0.3 eV": 0.73, "0 to 1.5 eV": 0.91}, "shares_at_the_fermi_level_percent": {"Rh 4d": 56, "Mo 4d": 35, "the rest": 9}, "states_at_the_fermi_level_per_eV_per_atom_of_its_element": {"Mo 4d": 0.65, "Rh 4d": 0.52}}, "ground_state": {"method": "r²SCAN", "program": "our DFT code", "energy_above_hull_meV_per_atom": 0, "magnetic_order": "none"}, "notes_on_the_results": {"notes": ["Within 1.5 eV of the Fermi level the density of states, per eV and atom and averaged over about 0.1 eV, is highest (1.40) at the lower end of that range. Within 1.5 eV of the Fermi level it is lowest (0.36) at −0.20 eV."]}, "run_times": {"this_property": ["Our DFT code, r²SCAN single point with density of states (12 atoms, 320 k-points, 1,680-point k-mesh for the density of states): 37 s on 16 vCPUs (AMD EPYC)."]}}